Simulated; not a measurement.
{"step": "Co(EtCp)2* → Co(EtCp)* + (EtCp)*", "covered_by": "Si*, 24 in the cell, or 16.1 a nm²", "abbreviations": {"EtCp": "ethylcyclopentadienyl, C7H9"}, "face": "CoSi₂(111)", "about": "Part of a network of reactions for the thermal atomic layer deposition of CoSi2 on itself. The slab was cut from the crystal at rev-vdW-DF2's lattice (a = 5.349 Å), and is 10.7 Å thick, with its lowest 50% of atoms held and Si outermost. In rev-vdW-DF2 it had the lowest surface energy of 18 endings of 9 low-index faces that aren't polar, each in its smallest cell, at chemical potentials midway between those of the film's equilibria with its two neighbouring solids. In rev-vdW-DF2's tests of this slab with Cl, CO and an adatom, a finer k-mesh than the energies' moved an energy of adsorption by up to 0.02 eV (1.6%), a wider cell (where the site was the same) by 0.01 eV (1.2%), and more held layers by 0.09 eV (7.5%), where the percentages are of those energies' mean size.", "method": "Plane-wave PAW DFT in our DFT code. rev-vdW-DF2 made the structures and vibrations, from starts that learned potentials proposed, and r²SCAN+rVV10, optB88-vdW and RPBE are single points on those structures. optB88-vdW is close kin to rev-vdW-DF2, so their agreement shows little. RPBE has no dispersion, so it binds large fragments too weakly, to the slab and to each other. A star marks what is adsorbed. Energies are electronic, with no zero-point energy unless they say so. PET-MAD ran with D3 dispersion. The slab is Co48Si96, with its lowest 72 atoms held, in a cell of 1.49 nm² by 32.5 Å, with a dipole correction. Its k-mesh is 2×2 shifted for structures and 3×3 shifted for energies, which are extrapolated from a Gaussian smearing of 0.2 eV. Each energy had a search for lower electronic states. rev-vdW-DF2's also tested for a magnet, and the other methods have spin only where it found one. In a bond or a structure the slab's atoms are marked (s) and the layer's (l), and z is from the slab's highest atom under the layer alone. Atoms count as bonded within 1.22 times the sum of their covalent radii plus 0.1 Å, and hollows of different stacking aren't told apart. Wavenumbers are with the slab held still, so by the reduced mass the stretch of a bond to one of its atoms is too low, by up to about half where that atom is much the lighter. The layer is held still too, so the stretch of a heavy atom's bond to one of its light atoms can be several times too low. The layer serves as the surface. Its atoms stay near their places in the lowest arrangement found in which all touch the slab, and none of the slab's moves by over about 1.8 Å. Each energy is taken against that layer alone. Whatever the equation names is added to the whole layer. Whether such a layer would form, or last at a process's temperature, isn't tested here. Each reactant and product is at its lowest found, in a cell of its own with the whole layer. But Co(EtCp)2* was sought by landing the free molecule, so a lower form may lie behind a barrier. A path may pass through such a form, and the values still count from the given one.", "the_layer_alone_in_rev-vdW-DF2": {"copies_by_their_bonds": {"Si to 1 Si": 12, "Si to 1 Co and 3 Si": 12}, "contacts_of_bonding_length_between_copies": {"Si–Si": 36}}, "search": "The learned potential PET-MAD began 64 scans, and refined the lowest. DFT tried 2 of its lowest paths, and a lower one may exist. Moves between sites are taken to be faster than the step.", "known_errors": ["Against 15 barriers of small molecules on Ru, Rh, Ir and NiAl, derived from measurements (three are those of functionals that match molecular beams, one of them RPBE), the mean absolute error was 0.41 eV (46% of the mean size) in rev-vdW-DF2, 0.50 (55%) in r²SCAN+rVV10, 0.35 (39%) in optB88-vdW and 0.16 (18%) in RPBE. On average rev-vdW-DF2 put the 7 from the gas 0.56 eV (77%) too low, the 5 splittings on the surface 0.29 eV (31%) too low and the 3 recombinations 0.28 eV (22%) too high. In rev-vdW-DF2, 29 differences between them of over 0.2 eV (0.87 on average) were 58% off, and 86% had the right sign. So rev-vdW-DF2 missed our pass mark (0.2 eV and 25%, with differences under 50% off and 85% right in sign). RPBE met it. Trends between faces are barely tested. No measured case had a halogen, a precursor or a large ligand, or was on Mo or a silicide.", "In all 26 whole reactions that were checked against tabulated enthalpies (of metal halides, carbonyls and RuO₄), all four methods put the way from the gaseous precursor to the film too far uphill, by a mean 1.6 to 1.9 eV a molecule (47% to 57% of the mean size). Their spread doesn't show this error, and how it's shared among the steps is unknown.", "That check is of clean faces. Among spectators only two values were checked, water's binding among O on Ru and CO's barrier to burning among O on Rh (with 0.44 of a layer, against the measured 0.5), and the mean absolute error was 0.18 eV (20% of the mean size) in rev-vdW-DF2, 0.33 (37%) in r²SCAN+rVV10, 0.18 (21%) in optB88-vdW and 0.27 (30%) in RPBE. These are too few for a pass.", "A lower arrangement may exist. A fragment that is no step's reactant has seldom had such a start.", "Of 161 random states and tops on covered faces, a search twice as long from another seed found one lower by over 0.1 eV for 29 (18%), by 1.12 eV at most, and only a higher one for 25. It found one for 1 of the 2 that had none.", "In 14 random cases with no spin in the narrower cells, VASP's r²SCAN+rVV10 gave the saddles' heights over their two ends within 0.008 eV of this program's on average (1.0% of their mean size), and 0.04 eV at worst."], "outcome": "The top is a saddle that was converged on DFT's forces, with a negative curvature along its mode. DFT relaxations from its two sides gave the structures before and after it. Those could stop at 0.05 eV/Å, so either may be a shelf and no true minimum. It's the highest point of a path of several stages, not all of which DFT followed. The reactants are still whole on both sides of this saddle, so it only changes how they're bound. ", "top_above_the_reactants_eV": {"covered": {"rev-vdW-DF2": 1.87, "r²SCAN+rVV10": 1.69, "optB88-vdW": 1.75, "RPBE": 1.89, "range": "0.20 eV, 11% of their mean size (0.18 eV without RPBE)"}, "clean": {"rev-vdW-DF2": 2.12, "r²SCAN+rVV10": 2.06, "optB88-vdW": 2.04, "RPBE": 2.23}}, "top_above_the_free_molecule_eV": {"covered": {"rev-vdW-DF2": 0.12, "r²SCAN+rVV10": -0.06, "optB88-vdW": -0.1, "RPBE": 1.5, "range": "1.60 eV, 360% of their mean size (0.22 eV without RPBE)", "signs": "differ"}, "clean": {"rev-vdW-DF2": 0.28, "r²SCAN+rVV10": 0.1, "optB88-vdW": 0.09, "RPBE": 1.66}}, "rise_of_the_top_from_the_clean_face_eV": {"rev-vdW-DF2": -0.16, "r²SCAN+rVV10": -0.16, "optB88-vdW": -0.2, "RPBE": -0.16, "range": "0.04 eV, 24% of their mean size (0.04 eV without RPBE)", "signs": "agree"}, "rates": {"about": "By transition-state theory, at kT/h over the highest in free energy of the top and the two sides, with no tunnelling, diffusion or count of equivalent paths. Where two fragments meet, a constant is per site, and is to be multiplied by both coverages. The adsorbate's atoms vibrate harmonically on a rigid slab, with imaginary modes and those under 50 cm⁻¹ raised to that, which understates the entropy of what is loosely bound. They leave out the layer's own vibrations and the entropy of its arrangements. The products apart have no energy here, so no rise to them is counted.", "°C": [200, 300, 400], "forward": {"rev-vdW-DF2_zero_point_change_to_the_top_eV": -0.13, "rev-vdW-DF2_prefactor_over_the_top_at_300_°C_per_s": "6.2e+13", "log10_rate_constant_per_s": {"rev-vdW-DF2": [-4.8, -1.5, 0.9], "r²SCAN+rVV10": [-3.0, 0.0, 2.1], "optB88-vdW": [-3.5, -0.4, 1.8], "RPBE": [-5.1, -1.7, 0.7], "range": [2.1, 1.7, 1.4], "range_without_RPBE": [1.8, 1.5, 1.2]}}, "from_the_gas": {"about": "Of an ideal gas that is trapped at every collision, and then either leaves or takes this step, on 15 sites a nm².", "collisions_per_site_and_s_at_10_Pa": [5200.0, 4700.0, 4300.0], "log10_chance_per_collision": {"rev-vdW-DF2": [-7.0, -6.7, -6.4], "r²SCAN+rVV10": [-5.1, -5.1, -5.1], "optB88-vdW": [-4.6, -4.7, -4.8], "RPBE": [-21.7, -18.8, -16.8], "range": [17.1, 14.1, 12.0], "range_without_RPBE": [2.4, 2.0, 1.6]}}}, "in_rev-vdW-DF2": {"apart": {"Co(EtCp)2*": "C to 1 Si", "Co(EtCp)*": "Co to 4 Si"}, "along_the_path": {"before": {"eV_against_the_top_on_the_structures_mesh": -1.7, "parting_Co1–C14_Å": 2.0, "bonded": "C to 1 Si"}, "top": {"eV_against_the_top_on_the_structures_mesh": 0.0, "parting_Co1–C14_Å": 2.05, "bonded": "C to 1 Si"}, "after": {"eV_against_the_top_on_the_structures_mesh": -1.22, "parting_Co1–C14_Å": 2.05, "bonded": "Co to 1 Si; C to 1 Si"}}, "at_the_top": {"bonds_to_the_slab_Å": {"C12–Si(l)": [1.95]}, "own_bonds_Å": {"C2–C6": 1.54, "C6–C9": 1.5, "C9–C10": 1.38, "Co1–C12": 2.15, "C10–C12": 1.48, "Co1–H13": 1.77, "C12–H13": 1.17, "Co1–C14": 2.05, "C12–C14": 1.5, "C9–C16": 1.43, "C14–C16": 1.4, "C18–C22": 1.53, "Co1–C25": 2.08, "C22–C25": 1.5, "Co1–C26": 2.1, "C25–C26": 1.43, "Co1–C28": 2.07, "C26–C28": 1.43, "Co1–C30": 2.06, "C28–C30": 1.43, "Co1–C32": 2.04, "C25–C32": 1.45, "C30–C32": 1.43}, "bader_charge_e": -0.32, "bader_charges_e": {"Co1": 0.63, "C2": 0.03, "C6": 0.07, "C9": -0.0, "C10": -0.06, "C12": -0.64, "C14": -0.19, "C16": -0.04, "C18": 0.03, "C22": 0.07, "C25": -0.08, "C26": -0.12, "C28": -0.11, "C30": -0.11, "C32": -0.12}, "work_function_eV": {"the_layer_alone": 5.13, "with_it": 4.14}, "moment_of_the_cell_μB": 1.43, "wavenumbers_cm-1": "103i 35 38 45 49 59 66 70 82 83 110 140 148 164 207 215 226 262 303 318 345 364 383 412 463 547 553 579 628 629 665 687 756 762 769 781 794 800 805 832 846 863 869 872 902 929 963 973 1006 1025 1031 1031 1035 1037 1047 1052 1077 1185 1194 1206 1212 1246 1250 1279 1290 1301 1326 1338 1345 1357 1360 1364 1381 1414 1428 1436 1441 1442 1447 1454 1522 2254 2898 2922 2936 2937 2944 2968 3000 3001 3009 3009 3009 3104 3105 3106 3123 3129 3143", "structure_Å": "Co1 0.00 0.00 5.85; C2 5.87 -0.47 6.20; H3 5.84 0.62 6.26; H4 6.72 -0.83 6.79; H5 6.05 -0.74 5.14; C6 4.56 -1.10 6.69; H7 4.62 -2.20 6.62; H8 4.42 -0.86 7.76; C9 3.36 -0.63 5.92; C10 2.56 -1.39 5.10; H11 2.62 -2.47 4.95; C12 1.54 -0.53 4.44; H13 0.46 -0.98 4.44; C14 1.72 0.81 5.09; H15 1.38 1.75 4.66; C16 2.85 0.71 5.91; H17 3.30 1.55 6.45; C18 -0.95 3.49 6.25; H19 -0.39 3.52 7.19; H20 -0.24 3.27 5.44; H21 -1.36 4.49 6.06; C22 -2.07 2.45 6.28; H23 -2.82 2.75 7.05; H24 -2.61 2.45 5.32; C25 -1.63 1.05 6.59; C26 -2.09 -0.14 5.96; H27 -2.78 -0.19 5.12; C28 -1.46 -1.26 6.59; H29 -1.57 -2.30 6.29; C30 -0.63 -0.78 7.65; H31 -0.01 -1.38 8.31; C32 -0.72 0.65 7.64; H33 -0.17 1.32 8.30; Si(l) 1.76 -0.45 2.50"}}, "notes": ["Co(EtCp)2* is bound differently on the clean face (no bond to the slab), so the two faces' values are of unlike states.", "Co(EtCp)2* is taken as it lands from the gas, with no full bond from its Co to the slab. A form with one may be much lower, and may be the one in which it lands on another face.", "On the clean face, the saddle's mode hardly changes the reacting Co–C distance, so it's mainly another motion, such as a turn, a slide or an approach to the slab."], "doubts": ["Some of these results are doubtful; see the notes after them."], "notes_on_the_results": {"doubts": ["Co(EtCp)2* on the clean face has no bond to the surface, but a Bader charge of +0.62 e in rev-vdW-DF2. The energy of such a transfer of charge depends on the cell's area, and these functionals tend to overstate it."]}, "run_times": ["a search for a fragment's layers with the learned potential PET-MAD (179 atoms): 16,302 s on 16 vCPUs (Intel Xeon).", "anneals by molecular dynamics, and relaxations with a learned potential, and not DFT (168 atoms): 153 s on one shared H100.", "relaxations with a learned potential, and not DFT (168 atoms): 1 s on one shared H100.", "rev-vdW-DF2 relaxation of a slab in our DFT code, 2 runs (168 atoms): 102 to 139 s each on 16 vCPUs (AMD EPYC).", "rev-vdW-DF2 single point on a slab in our DFT code, with a search for lower electronic states, 3 runs (168 atoms): 45 to 819 s each on 16 vCPUs (AMD EPYC, Intel Xeon).", "a search for a fragment's poses with the learned potential PET-MAD (201 atoms): 2,497 s on 16 vCPUs (AMD EPYC).", "a search for a step's saddles with the learned potential PET-MAD (201 atoms): 9,306 s on 16 vCPUs (Intel Xeon).", "rev-vdW-DF2 search for a saddle and its ends in our DFT code, with the learned potential PET-MAD choosing the steps (201 atoms): 24,048 s on 16 vCPUs (AMD EPYC).", "r²SCAN+rVV10 single point on a slab in our DFT code, with a search for lower electronic states (168 atoms): 731 s on 16 vCPUs (Intel Xeon).", "optB88-vdW single point on a slab in our DFT code, with a search for lower electronic states (168 atoms): 122 s on 16 vCPUs (AMD EPYC).", "RPBE single point on a slab in our DFT code, with a search for lower electronic states (168 atoms): 120 s on 16 vCPUs (AMD EPYC).", "rev-vdW-DF2 single point on a slab in our DFT code, with a search for lower electronic states (201 atoms): 614 s on 32 vCPUs (AMD EPYC).", "r²SCAN+rVV10 single point on a slab in our DFT code, with a search for lower electronic states (201 atoms): 2,172 s on 32 vCPUs (Intel Xeon).", "optB88-vdW single point on a slab in our DFT code, with a search for lower electronic states (201 atoms): 497 s on 32 vCPUs (AMD EPYC).", "RPBE single point on a slab in our DFT code, with a search for lower electronic states (201 atoms): 467 s on 32 vCPUs (Intel Xeon).", "rev-vdW-DF2 force constants of an adsorbate by finite differences in our DFT code, 6 runs (201 atoms): 2,937 to 7,343 s each on 16 vCPUs (Intel Xeon)."]}